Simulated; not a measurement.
{"formula": "Sr2Ca3Mg2", "space_group": "Cmmm", "property": "relaxed structure and formation energy", "method": {"name": "r²SCAN", "program": "dft", "known_error": "On alloys and other crystals with few anions or none in our tests, it missed measured formation enthalpies by 0.05 eV per atom and volumes by 1.5% on average. Its competing phases and elements may have used any of our builds. Put on one zero, their energies agreed within 0.13 meV per atom in nine of ten, but about one magnetic run in fifty ended in another state."}, "notes": ["A learned potential took the relaxation's first steps, and DFT finished it. No distortion of lower symmetry was looked for, except any that an order of spins or orbitals brings, so the crystal may be unstable against one.", "The states at the Fermi level are averaged over about 0.1 eV.", "A label such as Ca1 counts that element's sites, in the structure's order."], "structure": {"cell": {"a": 4.093, "b": 34.472, "c": 4.009}, "sites": [["Sr", "4i", 0, 0.1958, 0], ["Ca", "2c", 0.5, 0, 0.5], ["Ca", "4i", 0, 0.0769, 0], ["Mg", "4j", 0, 0.3694, 0.5]], "relaxed_in": "r²SCAN", "before_relaxation": {"source": "a calculated one from the Alexandria database", "space_group": "Cmmm", "cell": {"a": 4.183, "b": 33.572, "c": 3.965}, "sites": [["Sr", "4i", 0, 0.196, 0], ["Ca", "2c", 0.5, 0, 0.5], ["Ca", "4i", 0, 0.0763, 0], ["Mg", "4j", 0, 0.3697, 0.5]]}}, "values": {"formation_energy_eV_per_atom": null, "cohesive_energy_eV_per_atom": 1.9, "band_gap_eV": 0.0, "states_at_fermi_level_per_eV_per_atom": 0.93, "unenhanced_sommerfeld_coefficient_mJ_per_K2_per_mol_of_atoms": 2.2, "density_g_per_cm3": 2.02, "volume_Å3_per_atom": 40.41, "magnetic_order": "antiferromagnetic", "kind_of_order_is_decided_in_this_method": true, "net_moment_μB_per_formula_unit": 0.0, "dimensions_of_bonding": 3, "is_polar": false, "nearest_neighbours_Å": {"Ca–Mg": 3.41, "Sr–Mg": 3.64, "Ca–Ca": 3.9}, "neighbours": {"Sr": "4 Mg at 3.64 Å, 6 Sr (2 at 4.01, 2 at 4.09 and 2 at 4.26 Å) and 1 Ca at 4.10 Å", "Ca1": "12 Ca (8 at 3.90, 2 at 4.01 and 2 at 4.09 Å)", "Ca2": "4 Mg at 3.41 Å, 8 Ca (4 at 3.90, 2 at 4.01 and 2 at 4.09 Å) and 1 Sr at 4.10 Å", "Mg": "4 Ca at 3.41 Å and 4 Sr at 3.64 Å"}, "energy_above_hull_meV_per_atom": null}, "notes_on_the_results": {"notes": ["The energy above the hull has no value, since the competing phases weren't searched for spins that no one atom holds, which could lower them too. Nor were the elements, so the formation energy, which such spins could change by much of its size, has no value either.", "The spin density's absolute value adds up to 0.99 μB per formula unit, and the moments within atomic spheres, without their signs, to 0.10. Before it's relaxed, this state lies 3.1 meV per atom below the one without spin, and 3.0 on a finer k-mesh. Another pattern of the spins is too close in energy to rank, so the pattern is in doubt, and with it the bands near the Fermi level. DFT often gives a metal weak moments that the real one lacks, so this one's may not be real.", "In a separate calculation of its elastic constants, without spin, a strained cell relaxed to 6 meV per atom below this state, so the crystal would distort."]}, "run_times": {"relaxation_and_ground_state": ["The learned potential PET-MAD, first guess at the structure, which DFT may not use (7 atoms): 12 s on 4 vCPUs (AMD EPYC).", "r²SCAN single point, 8 runs (7 atoms): from 9 s (140 k-points, light settings) to 28 s (42 k-points, spin-polarised) on 4 vCPUs (AMD EPYC), summing to 2.0 min.", "r²SCAN single point, 4 runs (14 atoms, spin-polarised, light settings): from 16 s (80 k-points) to 24 s (70 k-points) on 16 vCPUs (AMD EPYC), summing to 84 s.", "r²SCAN relaxation, 2 runs (7 atoms): 12 s (160 k-points, 6 steps) and 17 s (288 k-points, 7 steps) on 16 vCPUs (AMD EPYC).", "r²SCAN single point, 20 runs: from 9 s (7 atoms, 160 k-points, light settings) to 14 min (14 atoms, 352 k-points, spin-polarised) on 4 vCPUs (Intel Xeon), summing to 56 min.", "r²SCAN relaxation (14 atoms, 144 k-points, spin-polarised, 3 steps): 4.7 min on 4 vCPUs (Intel Xeon).", "r²SCAN single point with band energies (14 atoms, 144 k-points, bands at 120 k-points, spin-polarised): 5.3 min on 4 vCPUs (Intel Xeon).", "Together these used 5.1 vCPU-hours."]}}